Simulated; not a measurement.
{"formula": "CaNiCu", "space_group": "Cm", "property": "Bader charges", "method": {"name": "r²SCAN, with Bader's analysis of the density", "program": "our DFT code", "known_error": "In our tests on over 100 crystals, our DFT code's and VASP's mean charges of an element differed by 0.01 e in the median, and by about 0.3 e at most, in perchlorates, where our DFT code's match a calculation with all the electrons."}, "notes": ["Sites are numbered by element in the order of the structure's list, and are given only where an element's atoms differ by 0.05 e or more.", "A Bader charge is not an oxidation state: in a salt it's usually smaller, and in an alloy it also counts how the atoms share the space.", "Our own script averages the atoms' charges, and gives any maximum of the density on a bond between two like atoms of a non-metal or metalloid to those atoms.", "Electrons between the atoms, as in an electride, count as an atom's unless the density has a maximum there."], "caution": "The crystal's structure or ground state is in some doubt; see the notes after the results.", "values": {"mean_charges_e": {"Ca": 1.33, "Ni": -0.72, "Cu": -0.62}, "charges_of_unlike_sites_e": {"Ni1": -0.67, "Ni2": -0.76, "Cu1": -0.68, "Cu2": -0.56}, "mean_basin_volumes_Å3": {"Ca": 14.4, "Ni": 20.4, "Cu": 19.8}}, "structure": {"cell": {"a": 10.276, "b": 4.062, "c": 5.581, "beta": 110.29}, "sites": [["Ca", "2a", 0, 0, 0], ["Ca", "2a", 0.2174, 0, 0.612], ["Ni", "2a", 0.3235, 0, 0.1963], ["Ni", "2a", 0.5064, 0, 0.609], ["Cu", "2a", 0.71, 0, 0.0066], ["Cu", "2a", 0.8957, 0, 0.4268]], "relaxed_in": "r²SCAN", "starting_structure": "a calculated one from the Alexandria database"}, "ground_state": {"method": "r²SCAN", "program": "our DFT code", "energy_above_hull_meV_per_atom": 64, "magnetic_order": "none"}, "notes_on_the_results": {"notes": ["The remaining notes are on the crystal's structure and ground state.", "Another structure of this formula, one from OQMD in space group Imma, lies 57 meV per atom below the crystal."]}, "run_times": {"this_property": ["Our DFT code, r²SCAN single point with Bader charges (6 atoms, 784 k-points): 59 s on 4 vCPUs (Intel Xeon)."]}}